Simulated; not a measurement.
{"film": "amorphous Ga–Zn oxide (Ga:Zn = 1:2)", "defect": "an oxygen vacancy", "method": "Plane-wave PAW DFT in VASP 6.6.1, with the potentials In_d, Ga_d_GW, Zn, O and H, at 450 eV, in a periodic amorphous cell of about 72 metal atoms, made self-consistent at the one k-point (¼, ¼, ¼). Each run begins with a rough one in PBEsol, which in a charged cell gives a BRMIX warning, as it starts from neutral atoms. Every run is a single point at a structure that r²SCAN relaxed in our DFT code, in a cell that a learned potential had quenched. A defect's structure is a minimum from a search about one site. It needn't be the lowest there, nor its charge the stable one. The cell has one defect for about 100 O, and a uniform background cancels any charge. Its O are matched to the perfect film's by the least movement, which also names any vacant site, and a distance from the defect is from the nearest of that site and its H. r²SCAN and LAK are meta-GGAs, and HSE06 is a screened hybrid. A hyperfine coupling, as ESR or ENDOR sees it, is between the cell's one unpaired electron and a nucleus, with the atoms at rest, scalar relativity and no spin–orbit coupling. It has an isotropic (Fermi contact) part and a dipolar one, and its principal values include both. The core's polarisation is included for O, and left out for the metals. The nuclear g-factors are 5.586 for ¹H, −0.758 for ¹⁷O, 1.231 for ¹¹⁵In, 1.344 for ⁶⁹Ga and 0.350 for ⁶⁷Zn, from PySCF's table. An atom's spin is that within its own sphere, so the atoms' spins add up to less than one, and H's small sphere holds only about 37% of a neutral H atom's. The spread is the share of the atoms over which the spin lies, by the participation ratio of their spins' sizes. The pattern's standard deviation is that in field of all the ESR lines together, resolved splittings included, from the couplings of all the cell's In, Ga and H, taken as those isotopes, over all directions, at a g of 2 and in a much greater field. It isn't one line's width, and where one nucleus gives most of it, ESR may see separate lines. In, Ga and Zn count as bonded to O within 2.65, 2.35 and 2.5 Å, and to H within 2.45, 2.2 and 2.25, and H to O within 1.3.", "film's_making": "The film is modelled by 7 cubic, periodic and stoichiometric cells of 156 atoms, with no surface and no hydrogen of their own. A learned potential cooled each from a melt, at 30 K/ps from 1,900 to 700 K, at no pressure. Most compositions were cooled more slowly, but those like this one then tend to crystallise. 1 more of this film's cells was dropped for beginning to crystallise. r²SCAN relaxed the cells to zero pressure, though a cube keeps a shear stress of about 1 GPa, and aged them: it put a vacancy (neutral, and +2) or a proton at each O, or a hydride beside each metal atom, relaxed, undid that and relaxed again, and kept any form that was over 0.04 eV lower with no O–O or metal–metal bond. A wider search can still find lower ones. A sputtered or ALD film isn't made so, and its structure may differ.", "known_errors": "Such a form is almost never the stable one, and many sites have none. Of about 2,100, 99% lay over the mean of the two neighbouring charges in HSE06, and a neutral H atom by 1.7 to 3.2 eV. In eight small radicals in r²SCAN, each element's largest principal values were on average within 3% of those of PySCF with all electrons. In another, whose spin lies in a p orbital of O, r²SCAN's isotropic part there was 50% too large, and HSE06's 4%. At a Zn with spin in its d shell, the core's term that is left out can exceed the isotropic coupling. In six defects' cells in r²SCAN, four k-points moved the largest isotropic coupling by at most 3%, though in three the gap closed, so a larger cell, which wasn't tried, might not hold the electron so. LAK's and HSE06's values are at r²SCAN's structure, and would differ at their own. No second code has repeated a film.", "lab_check": "Against the largest principal values at ten nuclei, of interstitial Zn in ZnSe, H in CaF₂, muonium in MgO and the radicals ZnH, GaO and InO, HSE06's median miss was 5%, with eight within 30%, which passes our bars of 15% and three quarters. r²SCAN's was 5%, and LAK's 6%. But the only Ga and In among them, in GaO and InO, were 46 and 68% too small in HSE06, 30 and 44% in r²SCAN, and 10 and 12% in LAK. We found no measured coupling of a vacancy, or in a film.", "series": "Hyperfine couplings: oxygen vacancies in amorphous Ga–Zn oxide (Ga:Zn = 1:2)", "cell": {"name": "cell 4, site 120", "atoms_with_no_defect": "Ga24 Zn48 O84", "side_Å": 12.56, "film's_density_g/cm³": 5.14}, "charge": "+1", "metals_about_the_vacant_site_in_the_perfect_film": "Zn4", "atoms_within_4_Å_of_the_defect_or_described_below,_by_their_numbers_in_this_cell,_xyz_in_Å": "the vacant site: 0.00 0.00 0.00; Zn 39: -0.93 -1.27 0.69; Zn 29: 1.93 -0.78 -0.10; Zn 44: 0.32 1.53 1.40; O 92: 2.05 0.09 1.61; Zn 26: -0.28 -1.33 -2.25; O 78: -1.66 2.08 0.62; O 106: -1.50 -2.17 -0.88; O 136: 1.37 -1.92 -1.54; O 150: -2.85 -0.78 1.07; Zn 64: -2.01 2.05 -1.44; Zn 63: 1.01 -1.46 2.69; O 79: -0.86 -1.99 2.51; O 130: 1.65 2.80 0.73; O 148: -0.28 2.52 -2.18; O 96: 3.20 0.39 -1.16; O 147: 1.78 -2.62 1.31; O 103: -1.39 -0.14 -3.18; Ga 12: -3.20 1.04 0.95; O 114: 0.25 1.66 3.31; O 141: -3.53 0.86 -1.05; Zn 59: 1.01 3.49 -1.21; Zn 45: 3.32 2.11 -0.03; Ga 2: 3.72 -0.18 2.38", "electrons": "one more than O²⁻, OH⁻, H⁻ and H₂ need", "spin's_spread": {"r²SCAN": 0.071, "LAK": 0.067, "HSE06": 0.06}, "atom_with_the_most_spin_in_its_sphere": {"r²SCAN": "Zn 39", "LAK": "Zn 39", "HSE06": "Zn 39"}, "nuclei,_which_are_any_H_and_the_atoms_with_the_most_spin_or_contact_density": [{"nucleus": "⁶⁷Zn of atom 39", "neighbours": "O at 1.90, 1.96 and 2.02 Å; nearest metal Zn at 2.79 Å", "from_the_defect_Å": 1.71, "in_the_perfect_film": "O at 1.90, 1.91, 1.96 and 2.04 Å; nearest metal Zn at 2.71 Å", "moved_from_there_Å": 0.24, "spin_in_s,_p_and_d": {"r²SCAN": "0.069 0.060 0.002", "LAK": "0.072 0.064 0.000", "HSE06": "0.073 0.061 0.002"}, "isotropic_coupling_MHz": {"r²SCAN": 315, "LAK": 318, "HSE06": 322}, "principal_values_MHz": {"r²SCAN": [303, 306, 335], "LAK": [305, 308, 339], "HSE06": [310, 312, 342]}}, {"nucleus": "⁶⁷Zn of atom 44", "neighbours": "O at 1.91, 1.95, 2.20 and 2.27 Å; nearest metal Zn at 3.15 Å", "from_the_defect_Å": 2.1, "in_the_perfect_film": "O at 1.95, 1.97, 1.98 and 2.18 Å; nearest metal Zn at 3.09 Å", "moved_from_there_Å": 0.22, "spin_in_s,_p_and_d": {"r²SCAN": "0.028 0.022 0.005", "LAK": "0.026 0.021 0.006", "HSE06": "0.029 0.023 0.004"}, "isotropic_coupling_MHz": {"r²SCAN": 126, "LAK": 113, "HSE06": 128}, "principal_values_MHz": {"r²SCAN": [121, 122, 135], "LAK": [108, 109, 123], "HSE06": [123, 124, 137]}}, {"nucleus": "¹⁷O of atom 92", "neighbours_(and_how_many_O_each_metal_has)": "Ga at 1.86 Å (4 O), Zn at 1.92 Å (4 O), Zn at 2.15 Å (4 O), Zn at 2.27 Å (4 O)", "from_the_defect_Å": 2.61, "in_the_perfect_film": "Ga at 1.81 Å (4 O), Zn at 2.00 Å (5 O), Zn at 2.10 Å (4 O)", "moved_from_there_Å": 0.17, "spin_in_s,_p_and_d": {"r²SCAN": "0.010 0.035 0.000", "LAK": "0.010 0.037 0.000", "HSE06": "0.011 0.033 0.000"}, "isotropic_coupling_MHz": {"r²SCAN": -92, "LAK": -92, "HSE06": -99}, "principal_values_MHz": {"r²SCAN": [-85, -85, -106], "LAK": [-85, -85, -105], "HSE06": [-92, -92, -113]}}, {"nucleus": "¹⁷O of atom 79", "neighbours_(and_how_many_O_each_metal_has)": "Zn at 1.95 Å (4 O), Zn at 1.96 Å (3 O), Zn at 1.97 Å (4 O), Zn at 2.00 Å (4 O)", "from_the_defect_Å": 3.31, "in_the_perfect_film": "Zn at 1.90 Å (4 O), Zn at 1.98 Å (4 O), Zn at 1.98 Å (4 O), Zn at 2.03 Å (4 O)", "moved_from_there_Å": 0.15, "spin_in_s,_p_and_d": {"r²SCAN": "0.005 0.035 0.000", "LAK": "0.005 0.037 0.000", "HSE06": "0.005 0.033 0.000"}, "isotropic_coupling_MHz": {"r²SCAN": -42.3, "LAK": -42.4, "HSE06": -43.9}, "principal_values_MHz": {"r²SCAN": [-35.3, -35.5, -56.0], "LAK": [-35.6, -35.8, -55.9], "HSE06": [-37.0, -37.3, -57.5]}}, {"nucleus": "⁶⁷Zn of atom 29", "neighbours": "O at 1.92, 1.92, 2.02 and 2.32 Å; nearest metal Ga at 2.87 Å", "from_the_defect_Å": 2.09, "in_the_perfect_film": "O at 1.99, 2.00, 2.00, 2.12 and 2.23 Å; nearest metal Ga at 2.83 Å", "moved_from_there_Å": 0.11, "spin_in_s,_p_and_d": {"r²SCAN": "0.002 0.009 0.017", "LAK": "0.001 0.008 0.018", "HSE06": "0.004 0.010 0.015"}, "isotropic_coupling_MHz": {"r²SCAN": 10.3, "LAK": 2.9, "HSE06": 15.4}, "principal_values_MHz": {"r²SCAN": [4.6, 10.2, 16.0], "LAK": [2.5, -3.0, 9.2], "HSE06": [10.0, 14.8, 21.4]}}, {"nucleus": "⁶⁹Ga of atom 2", "neighbours": "O at 1.84, 1.84, 1.86 and 1.88 Å; nearest metal Zn at 2.75 Å", "from_the_defect_Å": 4.42, "in_the_perfect_film": "O at 1.81, 1.84, 1.84 and 1.89 Å; nearest metal Zn at 2.74 Å", "moved_from_there_Å": 0.13, "spin_in_s,_p_and_d": {"r²SCAN": "0.006 0.006 0.001", "LAK": "0.006 0.006 0.001", "HSE06": "0.006 0.006 0.001"}, "isotropic_coupling_MHz": {"r²SCAN": 116, "LAK": 111, "HSE06": 110}, "principal_values_MHz": {"r²SCAN": [112, 112, 125], "LAK": [106, 107, 121], "HSE06": [105, 105, 119]}}], "ESR_pattern's_standard_deviation_mT": {"whole": {"r²SCAN": 5.1, "LAK": 4.8, "HSE06": 4.7}, "without_the_nucleus_that_adds_most": {"r²SCAN": 2.0, "LAK": 1.7, "HSE06": 1.7}}, "run_times": ["r²SCAN single point with spin, and hyperfine couplings, in VASP (155 atoms): 1,576 s on 16 vCPUs (AMD EPYC).", "LAK single point with spin, and hyperfine couplings, in VASP (155 atoms): 1,550 s on 16 vCPUs (AMD EPYC).", "HSE06 single point with spin, and hyperfine couplings, in VASP (155 atoms): 3,307 s on 32 vCPUs (AMD EPYC)."]}